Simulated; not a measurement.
{"title": "CCl₄ breaking its C–Cl bond, on bare anatase TiO₂(101)", "sort": "an etchant's dissociation", "process": "chemical etching, by neutral molecules or atoms in a vacuum, with no ions, light or solvent", "equation": "the surface + CCl₄(g) → CCl₃ (near the surface, with no covalent bond to it) + Cl (on 1 Ti), where the CCl₃ is held as a cation, with a Bader charge of +0.7", "notation": "A star marks an atom that is bound to the rest of the solid, a dot a dangling bond, and (g) one molecule or atom in the gas.", "surface": "bare anatase TiO₂(101).", "molecules": ["CCl₄, carbon tetrachloride"], "series": [{"series": "A molecule breaks one of its bonds on a bare surface (the surface: bare anatase TiO₂(101))", "what_changes": "the etchant", "here": "CCl₄"}, {"series": "A molecule breaks one of its bonds on a bare surface (the etchant: CCl₄)", "what_changes": "the surface and its site", "here": "bare anatase TiO₂(101)"}], "method": {"slab": "The slab was cut from the bulk crystal, with 4 corrugated layers, of which the lowest is held. Its back is bare and relaxed. For this record DFT relaxed all but the 36 held atoms of the slab's 144 (Ti₄₈O₉₆), in a periodic cell of 11.33 by 10.25 Å at 90° (1.16 nm²) that is 30 Å high.", "dft": "Plane-wave PAW DFT, with a cutoff of 540 eV (around which the plane waves fade out), the Γ point alone, Gaussian smearing of 0.01 eV and a dipole correction. Each gas is one molecule in a box, at the same cutoff. Structures were converged on r²SCAN+rVV10's own forces, to 0.03 eV/Å unless a doubt says otherwise, by our optimiser, in which a learned potential only chooses the next point. Each energy is then a single point with a search for lower electronic states, magnetic ones included. The values in HSE06-D3(BJ), rev-vdW-DF2 and RPBE are such single points on r²SCAN+rVV10's structures, and not those methods' own minima or saddles. RPBE has no dispersion term, so can put a state that dispersion binds, as it does a large adsorbed molecule, far too high.", "search": "Paths were searched with the potential PET-MAD (PET-MAD-S 1.6, learned from r²SCAN without spin), with D3(BJ) added. From 2 choices of reacting atoms it relaxed 96 poses with the bonds half made, tried to climb from 4 of them to saddles, and drove the bonds from 10 other starts, and found 7 paths, repeats included. 5 of the lowest paths were then tried in DFT. The record gives one that runs downhill from the gas if there is one, and otherwise the lowest, preferring those without side reactions. Each saddle has a negative curvature in DFT, and was followed down on both sides. A lower path, or another reaction altogether, may exist. Any barrier between the gas and the path's start wasn't searched for in DFT. Beside those counts, a second search from 22 new starts, with another learned potential, offered DFT two further paths. The lowest product was sought from poses of the whole gas, and then by 649 relaxations in another learned potential, with the fragments set down at random sites or as in like cases' products. DFT relaxed 3 of the forms that those searches gave. The times that are listed leave out those searches' runs on the potentials.", "zero_point_terms": "They are harmonic, from the vibrations of 14 atoms at and around the reacting bonds, with all the others held.", "warnings": "The optimiser's points go through the program's interface for dynamics, which can warn of a trajectory's energy whenever the search jumps to an unrelated structure. A real change of electronic state at a given structure shows against its single point, and is then listed as a doubt."}, "known_errors": ["This sort of step hasn't been checked against measurements. Where 17 saddles from the same search were set against experiments, mostly for small molecules on silicon and metals, r²SCAN+rVV10's energy from the gas was off by 0.38 eV on average (70% of their mean size), and too low in 16.", "In a random 44 steps with a whole barrier, a harder search from another seed moved that by a mean 0.04 eV (3%), and lowered no highest saddle by over 0.05 eV, but in two it found only a barrier 0.3 or 0.5 eV (5 or 48%) higher. Of eight with a partial or stray path, it lowered one by 1.05 eV (75% of those barriers' mean). Of 11 with no barrier, it gave a saddle in one. ", "Energies are electronic ones, extrapolated to no smearing, with no zero-point, thermal or entropy terms and no spin–orbit coupling. They hold for this slab and coverage, and the slab's size wasn't varied for this case.", "The usual search tries only some starts, at nearby pairs of sites, so for a dissociation it can miss a much easier route, such as an attack from another side or by a farther atom."], "doubts": ["Some of these results are doubtful; see the notes after them."], "reacting_bonds": {"mechanism_searched": "One C–Cl bond parts. The halves were drawn towards open atoms of the surface, but are free to end anywhere, or to part further.", "site_and_mechanism": "with Cl drawn to Ti and C to O", "bonds_to_break": ["Cl146–C145"], "pairs_that_the_search_drew_together": ["Ti133–Cl146", "O141–C145"]}, "outcome": "One saddle was found on the path. The lowest product found with no other bond of the gas parted is CCl₃ (on 1 O and 2 Ti) + Cl (on 1 Ti).", "values": [{"quantity": "barrier", "definition": "The energy of the saddle less that of intermediate 1.", "eV": {"r²SCAN+rVV10": 1.23, "HSE06-D3(BJ)": 1.43, "rev-vdW-DF2": 1.21, "RPBE": 1.37}, "agreement": "The slab's 3 methods with dispersion span 0.22 eV, or 18% of r²SCAN+rVV10's value.", "zero_point_term_to_add_eV": {"r²SCAN+rVV10": -0.01}}, {"quantity": "saddle's energy from the gas", "definition": "The energy of the saddle less that of the reactants apart. It's negative where the saddle lies below the gas's level.", "eV": {"r²SCAN+rVV10": 0.63, "HSE06-D3(BJ)": 0.76, "rev-vdW-DF2": 0.75, "RPBE": 1.74}, "agreement": "The slab's 3 methods with dispersion agree on the sign, and span 0.13 eV, or 21% of r²SCAN+rVV10's value. RPBE, without dispersion, has the same sign as r²SCAN+rVV10.", "zero_point_term_to_add_eV": {"r²SCAN+rVV10": 0.0}}, {"quantity": "reverse barrier", "definition": "The energy of the saddle less that of the path's end.", "eV": {"r²SCAN+rVV10": 0.16, "HSE06-D3(BJ)": 0.16, "rev-vdW-DF2": 0.18, "RPBE": 0.22}, "agreement": "The slab's 3 methods with dispersion span 0.02 eV, or 12% of r²SCAN+rVV10's value.", "zero_point_term_to_add_eV": {"r²SCAN+rVV10": 0.0}}, {"quantity": "largest rise", "definition": "Each method's own largest rise from one state to a later one, between the reactants and the products, among the states that it calculated. In r²SCAN+rVV10 it's from intermediate 1 to the saddle.", "eV": {"r²SCAN+rVV10": 1.23, "HSE06-D3(BJ)": 1.43, "rev-vdW-DF2": 1.21, "RPBE": 1.74}, "agreement": "The slab's 3 methods with dispersion span 0.22 eV, or 18% of r²SCAN+rVV10's value.", "zero_point_term_to_add_eV": {"r²SCAN+rVV10": -0.01}}, {"quantity": "adsorption energy", "definition": "The energy of intermediate 1 less that of the reactants apart. It's negative where the gas binds, before it reacts. Only places near the reacting sites were searched.", "eV": {"r²SCAN+rVV10": -0.6, "HSE06-D3(BJ)": -0.68, "rev-vdW-DF2": -0.46, "RPBE": 0.37}, "agreement": "The slab's 3 methods with dispersion agree on the sign, and span 0.22 eV, or 37% of r²SCAN+rVV10's value. RPBE, without dispersion, has the opposite sign to r²SCAN+rVV10.", "zero_point_term_to_add_eV": {"r²SCAN+rVV10": 0.02}}, {"quantity": "reaction energy", "definition": "The energy of the path's end less that of the reactants apart. It's negative where the step releases energy. The product is the minimum in which this path ends, and may not be the lowest.", "eV": {"r²SCAN+rVV10": 0.47, "HSE06-D3(BJ)": 0.6, "rev-vdW-DF2": 0.57, "RPBE": 1.52}, "agreement": "The slab's 3 methods with dispersion agree on the sign, and span 0.13 eV, or 28% of r²SCAN+rVV10's value. RPBE, without dispersion, has the same sign as r²SCAN+rVV10.", "zero_point_term_to_add_eV": {"r²SCAN+rVV10": 0.01}}, {"quantity": "reaction energy to the lowest product found", "definition": "The energy of the same bond's splitting, to the lowest product of a separate search over sites and conformers, which a learned potential proposed and DFT relaxed. No path to that product was calculated. This case's series take this value. In it C145 is bonded to O139, Cl148, Cl149 and Cl147; Cl146 is bonded to Ti133. The lowest product also has Ti133–O139 parted, which its energy includes.", "eV": {"r²SCAN+rVV10": -1.75, "HSE06-D3(BJ)": -1.74, "rev-vdW-DF2": -1.42, "RPBE": -0.16}, "agreement": "The slab's 3 methods with dispersion agree on the sign, and span 0.33 eV, or 19% of r²SCAN+rVV10's value. RPBE, without dispersion, has the same sign as r²SCAN+rVV10."}], "rate_constants": {"about": "log₁₀ of rates in s⁻¹ over one saddle at one site, by harmonic transition-state theory. Each takes its method's energies, and r²SCAN+rVV10's quantum vibrations of the atoms that the zero-point terms cover, with those under 50 cm⁻¹ raised to that. The spread is that of the methods with dispersion. It isn't the whole error, since tunnelling, other paths, anharmonic motion and the other atoms' entropy are left out. None is given where a barrier is too low for the theory, or from a molecule that the method binds by under 3kT. They haven't been checked against measurements, and aren't rates of growth or etching.", "tables": [{"of": "From the gas over the saddle. It's for a free site and an ideal gas at 1 Torr, and holds while adsorbed molecules mostly desorb again. None is given where they would mostly fill the site.", "rates": [{"celsius": 25, "log10_per_second": {"r²SCAN+rVV10": -9.6, "HSE06-D3(BJ)": -11.7, "rev-vdW-DF2": -11.6, "RPBE": -28.4}, "spread_in_decades": 2.1}, {"celsius": 250, "log10_per_second": {"r²SCAN+rVV10": -4.5, "HSE06-D3(BJ)": -5.7, "rev-vdW-DF2": -5.7, "RPBE": -15.2}, "spread_in_decades": 1.2}, {"celsius": 600, "log10_per_second": {"r²SCAN+rVV10": -1.6, "HSE06-D3(BJ)": -2.3, "rev-vdW-DF2": -2.3, "RPBE": -8.0}, "spread_in_decades": 0.7}]}, {"of": "From intermediate 1 over the saddle. The molecule can desorb instead, so this doesn't rank gases by how readily they react.", "rates": [{"celsius": 25, "log10_per_second": {"r²SCAN+rVV10": -7.8, "HSE06-D3(BJ)": -11.2, "rev-vdW-DF2": -7.5, "RPBE": null}, "spread_in_decades": 3.7}, {"celsius": 250, "log10_per_second": {"r²SCAN+rVV10": 1.2, "HSE06-D3(BJ)": -0.7, "rev-vdW-DF2": 1.4, "RPBE": null}, "spread_in_decades": 2.1}, {"celsius": 600, "log10_per_second": {"r²SCAN+rVV10": 6.0, "HSE06-D3(BJ)": 4.8, "rev-vdW-DF2": 6.1, "RPBE": null}, "spread_in_decades": 1.3}]}, {"of": "Backwards from the path's end over the saddle.", "rates": [{"celsius": 25, "log10_per_second": {"r²SCAN+rVV10": 9.8, "HSE06-D3(BJ)": 9.8, "rev-vdW-DF2": 9.4, "RPBE": 8.8}, "spread_in_decades": 0.4}, {"celsius": 250, "log10_per_second": {"r²SCAN+rVV10": 10.9, "HSE06-D3(BJ)": 10.9, "rev-vdW-DF2": 10.7, "RPBE": 10.4}, "spread_in_decades": 0.2}, {"celsius": 600, "log10_per_second": {"r²SCAN+rVV10": 11.5, "HSE06-D3(BJ)": 11.5, "rev-vdW-DF2": 11.4, "RPBE": 11.2}, "spread_in_decades": 0.1}]}]}, "notes": ["Where two minima follow each other on the path, the saddle between them wasn't located. They can differ in conformation or in bonding.", "The first search's path had its top at +0.63 eV from the reactants apart in r²SCAN+rVV10, and a saddle at which none of the step's bonds was clearly changing. So the search was repeated from another seed. That gave a path whose saddles and end reach +0.63 eV, and whose end, which may be no minimum or may have reacted further, lies at +0.57 eV. It was less sound or not clearly better, so this record gives the first. The first's end lies at +0.47 eV."], "states": {"about": "All of these are r²SCAN+rVV10's, unless a key names another method. An atom's number is its place in the cell, and a bonded neighbour is any atom within about 1.3 times the sum of the covalent radii, which at a saddle can be a mere contact. Energies count from the surface before the step, with any arriving gas far away. An imaginary wavenumber is from DFT's curvature along a direction that the optimiser's model gave, so its size is a lower limit. A slab's gap and edges are those of the whole thin slab at its k-points, surface states and underside included, so they aren't the material's own. Where a molecule has no bound empty level, its LUMO is a state of its box. The dipole is the whole cell's, and is positive where its positive end is on top.", "in_order": [{"state": "the surface before the step", "is": "a minimum", "bonded_neighbours_Å": {"Ti133": "O109 1.77, O139 1.82, O127 1.97, O128 1.97, O123 2.03", "O141": "Ti135 1.82, Ti117 1.84"}, "bader_charges_e": {"Ti133": 2.29, "O141": -1.04}, "gap_eV": {"r²SCAN+rVV10": 2.89, "HSE06-D3(BJ)": 4.03}, "band_edges_from_the_vacuum_eV": {"r²SCAN+rVV10": {"highest_filled": -7.85, "lowest_empty": -4.96}, "HSE06-D3(BJ)": {"highest_filled": -8.58, "lowest_empty": -4.55}}, "dipole_e_Å": 0.0}, {"state": "the arriving gas", "is": "a molecule of CCl₄", "lengths_Å": {"Cl146–C145": 1.77}, "bonded_neighbours_Å": {"C145": "Cl147 1.77, Cl148 1.77, Cl149 1.77, Cl146 1.77", "Cl146": "C145 1.77"}, "bader_charges_e": {"C145": 0.54, "Cl146": -0.13}, "homo_lumo_gap_eV": {"r²SCAN+rVV10": 5.31, "HSE06-D3(BJ)": 6.55}}, {"state": "the path's start", "is": "a minimum", "energy_eV": -0.45, "lengths_Å": {"Cl146–C145": 1.79, "Ti133–Cl146": 3.05, "O141–C145": 4.6}}, {"state": "intermediate 1", "is": "a minimum", "energy_eV": -0.6, "lengths_Å": {"Cl146–C145": 1.79, "Ti133–Cl146": 3.1, "O141–C145": 3.97}, "bonded_neighbours_Å": {"Ti133": "O109 1.79, O139 1.83, O128 1.95, O127 1.97, O123 2.04", "O141": "Ti135 1.82, Ti117 1.84", "C145": "Cl148 1.75, Cl147 1.77, Cl146 1.79, Cl149 1.79", "Cl146": "C145 1.79"}, "bader_charges_e": {"Ti133": 2.3, "O141": -1.05, "C145": 0.53, "Cl146": -0.15, "sum over the atoms from the gas": 0.04}, "gap_eV": {"r²SCAN+rVV10": 2.88, "HSE06-D3(BJ)": 4.02}, "dipole_e_Å": 0.26}, {"state": "the saddle", "is": "a saddle", "energy_eV": 0.63, "lengths_Å": {"Cl146–C145": 3.34, "Ti133–Cl146": 2.38, "O141–C145": 3.44}, "imaginary_wavenumber_per_cm": 36, "bonded_neighbours_Å": {"Ti133": "O139 1.82, O109 1.96, O127 1.97, O128 1.99, O123 2.09, Cl146 2.38", "O141": "Ti135 1.83, Ti117 1.87", "C145": "Cl149 1.64, Cl148 1.65, Cl147 1.66", "Cl146": "Ti133 2.38"}, "bader_charges_e": {"Ti133": 2.32, "O141": -1.08, "C145": 0.48, "Cl146": -0.65, "sum over the atoms from the gas": 0.15}, "gap_eV": {"r²SCAN+rVV10": 0.76, "HSE06-D3(BJ)": 1.49}, "dipole_e_Å": 1.03}, {"state": "intermediate 2", "is": "a minimum", "energy_eV": 0.62, "lengths_Å": {"Cl146–C145": 3.49, "Ti133–Cl146": 2.39, "O141–C145": 3.2}}, {"state": "the path's end", "is": "a minimum", "energy_eV": 0.47, "lengths_Å": {"Cl146–C145": 4.18, "Ti133–Cl146": 2.48, "O141–C145": 2.67}, "bonded_neighbours_Å": {"Ti133": "O139 1.83, O109 1.90, O127 1.98, O128 1.98, O123 2.08, Cl146 2.48", "O141": "Ti135 1.84, Ti117 1.87", "C145": "Cl148 1.63, Cl149 1.66, Cl147 1.68", "Cl146": "Ti133 2.48"}, "bader_charges_e": {"Ti133": 2.33, "O141": -1.1, "C145": 0.48, "Cl146": -0.58, "sum over the atoms from the gas": 0.12}, "gap_eV": {"r²SCAN+rVV10": 1.34, "HSE06-D3(BJ)": 2.04}, "dipole_e_Å": 0.78}]}, "structures": {"about": "Positions in Å of the reacting groups and the atoms that hold them, with the vacuum along +z. The minima and saddles are r²SCAN+rVV10's. The slab is periodic in its plane, so two bonded atoms may be printed a cell apart.", "the path's start": "O109 1.89 1.96 16.45; Ti117 3.77 -1.32 17.40; O123 1.89 -0.93 17.40; O127 -0.01 0.52 18.12; O128 3.78 0.52 18.16; Ti133 1.88 1.02 17.97; Ti135 3.78 -4.10 17.92; O139 1.90 2.65 18.81; O141 3.79 -2.50 18.80; C145 0.93 -0.58 21.85; Cl146 1.52 0.88 21.00; Cl147 1.90 -1.96 21.34; Cl148 -0.78 -0.83 21.45; Cl149 1.10 -0.32 23.59", "the saddle": "O109 1.89 1.99 16.54; Ti117 3.75 -1.29 17.34; O123 1.89 -0.90 17.36; O127 -0.04 0.55 18.08; O128 3.81 0.53 18.14; Ti133 1.88 1.00 18.23; Ti135 3.75 -4.08 17.90; O139 1.91 2.71 18.89; O141 3.79 -2.47 18.78; C145 4.89 -0.67 21.49; Cl146 1.81 0.08 20.43; Cl147 3.97 -1.48 22.62; Cl148 4.75 0.97 21.37; Cl149 5.90 -1.49 20.49", "the path's end": "O109 1.89 1.98 16.53; Ti117 3.76 -1.29 17.34; O123 1.89 -0.90 17.38; O127 -0.03 0.54 18.10; O128 3.80 0.53 18.12; Ti133 1.89 1.01 18.17; Ti135 3.76 -4.10 17.86; O139 1.90 2.71 18.87; O141 3.78 -2.50 18.76; C145 4.20 -3.15 21.31; Cl146 1.81 0.18 20.51; Cl147 3.59 -4.70 21.07; Cl148 3.20 -1.92 21.67; Cl149 5.81 -2.89 21.04"}, "notes_on_the_results": {"doubts": ["At the saddle none of the step's own bonds is clearly forming or breaking: each is either well beyond a bond's length or little changed by the unstable mode, in which Cl149 moves most. So it's either a very loose saddle or that of another motion on the way, such as a group's turning. Values that rest on it are this path's, and a better path may lie lower."]}, "run_times": ["search for the step's paths with the learned potential PET-MAD and D3(BJ), 2 runs (149 atoms): 3,670 to 5,757 s each on 16 vCPUs (AMD EPYC, Intel Xeon).", "starts for a second search with the learned potential PET-MAD and D3(BJ), 2 runs (149 atoms): 314 to 323 s each on 8 vCPUs (Intel Xeon).", "searches for saddles and their ends with a learned potential, and not DFT, 2 runs (149 atoms): 45 to 67 s each on one shared H100.", "single points on a second search's paths with the learned potential PET-MAD and D3(BJ), 2 runs (149 atoms): 84 to 91 s each on 4 vCPUs (Intel Xeon).", "r²SCAN+rVV10 relaxation, with the learned potential PET-MAD choosing the steps, 10 runs (144 to 149 atoms): 67 to 301 s each on 16 vCPUs (AMD EPYC, AMD EPYC 9755, Intel Xeon, Intel Xeon 6975P-C).", "r²SCAN+rVV10 single point, with a search for lower electronic states, 18 runs (144 to 149 atoms): 114 to 498 s each on 16 vCPUs (AMD EPYC, Intel Xeon, Intel Xeon 6975P-C, Intel Xeon Platinum 8488C).", "r²SCAN+rVV10 relaxation of a molecule in the DFT code, with the learned potential PET-MAD choosing the steps (5 atoms): 26 s on 8 vCPUs (AMD EPYC).", "r²SCAN+rVV10 single point of a molecule in the DFT code, with a search for lower electronic states (5 atoms): 29 s on 8 vCPUs (AMD EPYC).", "r²SCAN+rVV10 search for saddles and their ends in the DFT code, with the learned potential PET-MAD choosing the steps, 2 runs (149 atoms): 3,388 to 6,847 s each on 16 vCPUs (AMD EPYC, Intel Xeon).", "rev-vdW-DF2 single point, with a search for lower electronic states, 2 runs (144 to 149 atoms): 53 to 108 s each on 16 vCPUs (AMD EPYC, Intel Xeon 6975P-C).", "RPBE single point, with a search for lower electronic states, 2 runs (144 to 149 atoms): 65 to 67 s each on 16 vCPUs (Intel Xeon, Intel Xeon 6975P-C).", "HSE06-D3(BJ) single point, with a search for lower electronic states (149 atoms): 21 s on one H100.", "ωB97M-V single point, with a search for lower electronic states (149 atoms): 39 s on one H100.", "rev-vdW-DF2 single point of a molecule in the DFT code, with a search for lower electronic states (5 atoms): 22 s on 8 vCPUs (AMD EPYC).", "RPBE single point of a molecule in the DFT code, with a search for lower electronic states (5 atoms): 11 s on 8 vCPUs (AMD EPYC).", "HSE06-D3(BJ) single point of a molecule in the DFT code, with a search for lower electronic states (5 atoms): 22 s on 8 vCPUs (AMD EPYC).", "HSE06-D3(BJ) single point, with a search for lower electronic states (144 atoms): 545 s on 16 vCPUs (AMD EPYC).", "rev-vdW-DF2 single points on 3 structures in the DFT code, with a search for lower electronic states, 2 runs (149 atoms): 424 to 1,026 s each on 16 vCPUs (Intel Xeon).", "RPBE single points on 3 structures in the DFT code, with a search for lower electronic states, 2 runs (149 atoms): 240 to 502 s each on 16 vCPUs (Intel Xeon).", "HSE06-D3(BJ) single points on 3 structures in the DFT code, with a search for lower electronic states (149 atoms): 1,379 s on 16 vCPUs (AMD EPYC).", "r²SCAN+rVV10 force constants by finite differences in the DFT code, 8 runs (144 to 149 atoms): 714 to 2,329 s each on 16 vCPUs (AMD EPYC, Intel Xeon).", "r²SCAN+rVV10 force constants by finite differences in the DFT code (5 atoms): 99 s on 8 vCPUs (AMD EPYC).", "HSE06-D3(BJ) single points on 3 structures in the DFT code, with a search for lower electronic states (149 atoms): 84 s on one H100."]}